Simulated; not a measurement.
{"film": "amorphous InGaZnO₄ of low density (4.75 g/cm³)", "defect": "an oxygen vacancy", "method": "Plane-wave PAW DFT in VASP 6.6.1, with the potentials In_d, Ga_d_GW, Zn, O and H, at 450 eV, in a periodic amorphous cell of about 72 metal atoms, made self-consistent at the one k-point (¼, ¼, ¼). Each run begins with a rough one in PBEsol, which in a charged cell gives a BRMIX warning, as it starts from neutral atoms. Every run is a single point at a structure that r²SCAN relaxed in our DFT code, in a cell that a learned potential had quenched. A defect's structure is a minimum from a search about one site. It needn't be the lowest there, nor its charge the stable one. The cell has one defect for about 100 O, and a uniform background cancels any charge. Its O are matched to the perfect film's by the least movement, which also names any vacant site, and a distance from the defect is from the nearest of that site and its H. r²SCAN and LAK are meta-GGAs, and HSE06 is a screened hybrid. A quadrupole coupling, as NMR sees it, is C_Q = eQV_zz/h, where V_zz is the largest principal value in size of the electric field gradient at the nucleus, with the atoms at rest and no spin. η is that tensor's asymmetry, from 0 to 1, and near 1 the sign of C_Q means little. Q is 2.85783 for ²H, −25.58 for ¹⁷O, 772 for ¹¹⁵In, 107 for ⁷¹Ga and 122 for ⁶⁷Zn, in mb (Pyykkö, Mol. Phys. 116, 1328, 2018), the last good to 8%. The cores are frozen, so their polarisation is left out. The atoms described are any H, any hydroxyl's O, the nearest metal to any H on metal and, where electrons are trapped, the nearby metal or pair of metals whose spheres gain most s electrons in r²SCAN. Beside an H, those must also match the metals that hold the electrons in our DFT code. If that leaves no O or no metal, the most changed one is added, which is that within 4 Å whose 1s level the defect moves most, up or down. In, Ga and Zn count as bonded to O within 2.65, 2.35 and 2.5 Å, and to H within 2.45, 2.2 and 2.25, and H to O within 1.3.", "film's_making": "The film is modelled by 8 cubic, periodic and stoichiometric cells of 168 atoms, with no surface and no hydrogen of their own. A learned potential cooled each from a melt, at 10 K/ps from 1,900 to 700 K, in a swollen box that it then released, which left it less dense, with wider voids. r²SCAN relaxed the cells to zero pressure, though a cube keeps a shear stress of about 1 GPa, and aged them: it put a vacancy (neutral, and +2) or a proton at each O, or a hydride beside each metal atom, relaxed, undid that and relaxed again, and kept any form that was over 0.04 eV lower with no O–O or metal–metal bond. A wider search can still find lower ones. A sputtered or ALD film isn't made so, and its structure may differ.", "known_errors": "Against PySCF's r²SCAN with all electrons in 11 small molecules, the gradients at In, Ga and Zn were on average 10 to 12% too small with the usual potentials, and 2 to 4% with semicore ones, which free the next s and p shells. With either they were about 4% too small at O, and 3% too large at H. In four cells of amorphous InGaZnO₄, semicore potentials raised In's by 10%, Ga's by 9% and Zn's by 4%. No value here is corrected for that. In five defects' cells with the usual potentials, a cutoff of 600 eV or four k-points moved an element's in r²SCAN by under 1% on average. No larger cell was tried, and no second code has repeated a film.", "lab_check": "Against seven measured couplings of Zn, Ga and O in crystalline oxides and hydroxides, r²SCAN's median miss was 20%, which misses our bar of 15%, LAK's 20% and HSE06's 18%. r²SCAN's were 20 to 26% too small at three Ga, 43% at the one Zn, and up to 17% too large at three O. With semicore potentials, which we tried afterwards, its median miss was 18%. We found none at In or H, or in a film.", "series": "Quadrupole couplings: oxygen vacancies in amorphous InGaZnO₄ of low density (4.75 g/cm³)", "cell": {"name": "cell 7, site 148", "atoms_with_no_defect": "In24 Ga24 Zn24 O96", "side_Å": 13.74, "film's_density_g/cm³": 4.75}, "charge": "0", "metals_about_the_vacant_site_in_the_perfect_film": "InGaZn", "atoms_within_4_Å_of_the_defect_or_described_below,_by_their_numbers_in_this_cell,_xyz_in_Å": "the vacant site: 0.00 0.00 0.00; In 17: 0.99 0.41 -1.29; Ga 44: -1.59 -0.53 -0.23; Zn 52: 1.76 -0.48 1.57; O 78: 0.49 -1.84 2.12; O 162: -1.64 -2.37 0.39; O 164: 2.41 1.70 -0.27; Ga 24: 0.11 -2.96 0.65; O 125: -2.41 -0.27 -1.91; O 91: 1.09 -2.80 -0.86; O 123: -3.19 0.05 0.56; O 102: 1.72 1.07 2.64; O 136: -0.09 -0.85 -3.24; O 117: 2.64 -0.83 -2.07; O 153: 0.96 1.59 -3.04; O 151: 3.27 -1.25 0.84; Zn 48: -1.27 -1.63 3.10; O 86: -0.93 0.15 3.72; In 23: 1.30 -2.32 -2.92", "nuclei": [{"nucleus": "¹⁷O of atom 102", "is": "the most changed O within 4 Å", "neighbours_(and_how_many_O_each_metal_has)": "Ga at 1.82 Å (4 O), Zn at 1.86 Å (3 O), Zn at 1.88 Å (3 O)", "from_the_defect_Å": 3.32, "in_the_perfect_film": "Ga at 1.81 Å (4 O), Zn at 1.84 Å (3 O), Zn at 1.91 Å (4 O)", "moved_from_there_Å": 0.06, "in_the_perfect_film_in_r²SCAN": {"C_Q_MHz": 5.59, "η": 0.27}, "C_Q_MHz": {"r²SCAN": 5.12, "LAK": 4.76, "HSE06": 5.28}, "η": {"r²SCAN": 0.15, "LAK": 0.14, "HSE06": 0.14}}, {"nucleus": "¹¹⁵In of atom 17", "is": "a metal with a share of the trapped electrons", "neighbours": "O at 2.12, 2.17, 2.20 and 2.57 Å; nearest metal Ga at 2.95 Å", "from_the_defect_Å": 1.68, "in_the_perfect_film": "O at 2.05, 2.06, 2.10, 2.11 and 2.39 Å; nearest metal Zn at 3.03 Å", "moved_from_there_Å": 0.39, "s_electrons_gained_in_r²SCAN": 0.11, "in_the_perfect_film_in_r²SCAN": {"C_Q_MHz": -162, "η": 0.29}, "C_Q_MHz": {"r²SCAN": -248, "LAK": -257, "HSE06": -267}, "η": {"r²SCAN": 0.35, "LAK": 0.33, "HSE06": 0.32}}, {"nucleus": "⁷¹Ga of atom 44", "is": "a metal with a share of the trapped electrons", "neighbours": "O at 1.87, 1.89 and 1.94 Å; nearest metal In at 2.95 Å", "from_the_defect_Å": 1.7, "in_the_perfect_film": "O at 1.83, 1.84, 1.87 and 1.90 Å; nearest metal In at 3.02 Å", "moved_from_there_Å": 0.2, "s_electrons_gained_in_r²SCAN": 0.07, "in_the_perfect_film_in_r²SCAN": {"C_Q_MHz": -18.2, "η": 0.89}, "C_Q_MHz": {"r²SCAN": 16.2, "LAK": 16.4, "HSE06": 16.9}, "η": {"r²SCAN": 0.69, "LAK": 0.78, "HSE06": 0.68}}], "other_atoms_within_4_Å": {"columns": "the atom (and its neighbours), its distance from the defect in Å, C_Q in MHz in the perfect film in r²SCAN, the same here in r²SCAN, LAK and HSE06, and η here in r²SCAN", "rows": ["Zn 52 (3 O, was 4 O) 2.41 15.7 48.3 49.1 48.8 0.35", "O 78 (Ga2Zn2) 2.84 -2.97 2.96 2.80 3.04 0.41", "O 162 (Ga2Zn) 2.91 4.76 4.96 4.60 5.09 0.37", "O 164 (In2Ga) 2.96 4.59 4.83 4.51 5.07 0.53", "Ga 24 (4 O) 3.03 13.0 12.9 12.8 13.4 0.73", "O 125 (InGa2) 3.08 4.77 4.67 4.26 4.88 0.54", "O 91 (In2Ga) 3.12 -5.32 -4.88 -4.56 -5.10 0.92", "O 123 (In2Ga) 3.24 4.88 5.23 4.83 5.43 0.49", "O 136 (In2Ga2) 3.35 3.58 4.02 3.80 4.19 0.18", "O 117 (In3Zn) 3.46 2.61 -2.56 -2.37 2.68 0.99", "O 153 (In2Ga) 3.57 5.59 5.89 5.35 6.18 0.20", "O 151 (InZn2) 3.60 5.52 5.46 5.08 5.67 0.49", "Zn 48 (4 O) 3.72 30.7 29.2 29.9 29.7 0.39", "O 86 (Ga2Zn) 3.84 4.80 4.81 4.36 5.00 0.26", "In 23 (5 O) 3.95 363 352 347 371 0.12"]}, "run_times": ["r²SCAN ground state, with core levels and field gradients, in VASP, 2 runs (167 to 168 atoms): 815 to 931 s each on 16 vCPUs (AMD EPYC).", "LAK ground state, with core levels and field gradients, in VASP (167 atoms): 1,140 s on 16 vCPUs (AMD EPYC).", "HSE06 ground state, with core levels and field gradients, in VASP (167 atoms): 3,973 s on 16 vCPUs (AMD EPYC)."]}